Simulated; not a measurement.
{"formula": "AgP15", "space_group": "P-1", "property": "point defect", "of": {"defect": "P vacancy", "site": ["P", "2i", 0.3667, 0.5488, 0.6286]}, "method": {"name": "r²SCAN+rVV10 supercell at one k-point, searched from several starting structures in PBEsol, corrected for its size, and set against HSE06's band edges", "program": "VASP 6.6.1, with our DFT code for the band edges and the permittivity, and pydefect 0.10.1 for the correction", "known_error": "This sort of defect wasn't checked systematically, but donors' levels deeper than 0.1 eV were 0.4 eV from measured ones on average, and anion vacancies' 0.6 eV; formation energies were 0.5 eV off for Schottky and Frenkel pairs, nearly all in halides, and a like calculation of neutral oxygen vacancies was 0.8 eV off."}, "notes": ["The remaining notes are on the crystal's structure and ground state.", "The gap in r²SCAN+rVV10 is typically 20 to 30% too narrow, by our tests."], "structure": {"cell": {"a": 6.986, "b": 8.995, "c": 11.19, "alpha": 100.17, "beta": 99.12, "gamma": 106.04}, "sites": [["Ag", "2i", 0.1678, 0.2754, 0.5006], ["P", "2i", 0.0398, 0.8372, 0.3475], ["P", "2i", 0.0568, 0.4525, 0.2275], ["P", "2i", 0.1099, 0.2362, 0.8538], ["P", "2i", 0.1206, 0.6519, 0.6434], ["P", "2i", 0.1682, 0.8271, 0.0722], ["P", "2i", 0.1813, 0.4949, 0.9027], ["P", "2i", 0.1966, 0.0773, 0.1479], ["P", "2i", 0.2446, 0.6856, 0.3464], ["P", "2i", 0.2684, 0.0797, 0.3506], ["P", "2i", 0.2797, 0.8825, 0.7758], ["P", "2i", 0.3667, 0.5488, 0.6286], ["P", "2i", 0.4111, 0.7758, 0.21], ["P", "2i", 0.459, 0.5674, 0.8262], ["P", "2i", 0.449, 0.9979, 0.651], ["P", "2i", 0.4857, 0.177, 0.095]], "relaxed_in": "r²SCAN+rVV10", "starting_structure": "a calculated one from the Materials Project"}, "values": {"host_band_gap_eV": 1.65, "stable_charges": [1, -1], "further_charges_may_be_stable": true, "transition_levels": [{"charges": "+1/-1", "above_valence_band_eV": 0.95, "below_conduction_band_eV": 0.69}], "formation_energy_with_fermi_level_at_valence_band_top_eV": {"+1": 0.79, "0": 1.75, "-1": 2.69}, "formation_energy_with_fermi_level_in_mid_gap_eV": 1.61, "growth_for_these_energies": {"favours_the_defect": "most", "chemical_potentials_from_elements_at_0_K_eV": {"P": 0.0}, "in_equilibrium_with": ["the phases into which the crystal would decompose, in its place", "solid Ag₃P₁₁ from the Materials Project"]}, "capture_of_a_carrier": {"charge_before": -1, "captures": "hole", "zero_phonon_line_eV": 0.94, "relaxation_energy_eV": 0.17, "mean_phonon_energy_meV": 23, "huang_rhys_factor": 7.4, "classical_barrier_to_nonradiative_capture_eV": 0.85, "emission_peak_if_radiative_eV": 0.77, "emission_width_at_300_K_eV": 0.23}}, "ground_state": {"method": "r²SCAN+rVV10", "program": "our DFT code", "energy_above_hull_meV_per_atom": 6, "magnetic_order": "none"}, "notes_on_the_results": {"notes": ["Charges from +3 to −1 were calculated, in a supercell of 64 atoms whose images lie 9.7 Å apart. There, at one k-point, VASP relaxed 16 defect structures with PBEsol, and then, with r²SCAN+rVV10, the best at each charge that the defect held. A relaxation stops, often at its first step in the second functional, once it is predicted to gain under 4 meV more in the first or 8 meV in the second, and that gain is counted. One that runs out of steps may have up to 50 meV left. The size correction (after Kumagai and Oba) uses a static permittivity of 8.7 to 13.1 by axis. Of three sites it is on the one that is lowest at a charge of +1, by 0.98 and 1.74 eV in PBEsol. Its other charges were started only there, and on another site its levels may differ. Of the 15 sites that P has, only three were calculated.", "Aligned by the mean electrostatic potential, HSE06's valence-band top lies 0.28 eV below r²SCAN+rVV10's, and its conduction-band bottom 0.21 eV above r²SCAN+rVV10's, whose gap is 1.16 eV with the supercell's settings. Unless it is said below, a deep level stays put while those edges move, so its depth changes by that edge's shift.", "The level (+1/−1) takes more than one electron at once, but there the charge 0 lies 0.01 eV higher, so near that a negative U isn't shown.", "At a charge of +1, its 2 nearest P (at first 2.17 Å away) move about 0.45 Å inwards, and its nearest Ag (at first 2.50 Å away) moves about 0.5 Å outwards. At a charge of −1, its 2 nearest P (at first 2.17 Å away) move about 0.1 Å inwards, and its nearest Ag (at first 2.50 Å away) moves about 0.3 Å outwards.", "These energies put the crystal 6 meV per atom above its competing phases, which is within the functional's error, so the chemical potentials are those at which those phases coexist.", "At a charge of −1 the defect can capture a hole from the valence-band top, which frees 0.94 eV. The atoms then move, by 3.1 amu^½ Å in mass-weighted distance, and give 0.17 eV to phonons, so the emission peaks at 0.77 eV. By the forces that set off that motion, the phonons' mean energy is 23 meV, and so the Huang–Rhys factor is 7.4. That makes the band 0.15 eV wide at half its height in the cold, and 0.23 eV at 300 K. The two states' parabolas cross 0.85 eV up, which is the classical barrier to capture without light. Any error in HSE06's gap passes into these energies. This capture is at the level (0/−1), 0.94 eV above the valence-band top and 0.71 eV below the conduction-band bottom. That isn't among the levels above, since the state at a charge of 0 misses being stable by 0.01 eV where it comes nearest. In that state, with one unpaired electron and 56% of the atoms' spin on two P, its 2 nearest P (at first 2.17 Å away) move by 0.2 to 0.4 Å inwards, and its nearest Ag (at first 2.50 Å away) moves about 0.4 Å outwards. Stiff modes rule the phonons' mean energy, so the Huang–Rhys factor is a lower bound. In our tests in GaN, this method's emission peaks were 0.15 to 0.9 eV too low."]}, "run_times": {"this_property": ["Our DFT code, r²SCAN single point (32 atoms, 18 k-points): 18 s on 4 vCPUs (Intel Xeon 6975P-C).", "Our DFT code, r²SCAN single point (32 atoms, 72 k-points): 4 s on one H100 GPU.", "Our DFT code, r²SCAN single point with band energies, 3 runs (32 atoms, 18 k-points): from 4 s (bands at 30 k-points) to 5 s (bands at 82 k-points) on one H100 GPU, summing to 14 s.", "Our DFT code, r²SCAN single point with band energies (32 atoms, 18 k-points, bands at 15 k-points): 47 s on 4 vCPUs (Intel Xeon 6975P-C).", "Our DFT code, r²SCAN single point with band energies, 2 runs (32 atoms): 8 s (18 k-points, bands at 15 k-points) and 19 s (30 k-points, bands at 4 k-points) on 16 vCPUs.", "Our DFT code, HSE06 single point with band energies (32 atoms, 18 k-points, bands at 4 k-points): 8.5 min on 32 vCPUs (Intel Xeon).", "Our DFT code, r²SCAN DFPT Γ-point phonons, permittivity and Born charges with their ground state (32 atoms, 48 k-points, 480-point k-mesh for the field's response in a reduced basis): 62 min on 32 vCPUs (AMD EPYC).", "pydefect, finite-size charge corrections, 16 runs: 2 to 4 s each on 4 vCPUs (Intel Xeon), summing to 44 s.", "Its runs, timed or not, include those on the perfect crystal, and any on an element, but not those behind its hull of competing phases."]}}